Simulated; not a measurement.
{"formula": "CrFeAl", "space_group": "I4mm", "property": "altermagnetism and spin splitting", "method": {"name": "r²SCAN", "program": "dft", "known_error": "Its classing of a given order agreed with a second analysis for all 137 antiferromagnets in our tests, so it is as sure as the calculated order and structure."}, "notes": ["The remaining notes are on the crystal's structure and ground state.", "r²SCAN puts the magnetic metals Cr, Fe and Co too low in energy beside many of their compounds, so one that has been made can seem unstable, most of all where that element is among its competing phases.", "r²SCAN can give a metal moments that are too large, or that the real one lacks, and can choose the wrong order."], "caution": "The crystal's structure or ground state is in some doubt; see the notes after the results.", "structure": {"cell": {"a": 2.891, "c": 9.066}, "sites": [["Cr", "2a", 0, 0, 0], ["Fe", "2a", 0, 0, 0.3431], ["Al", "2a", 0, 0, 0.6851]], "relaxed_in": "r²SCAN", "starting_structure": "a calculated one from the Alexandria database"}, "values": {"is_altermagnet": false, "largest_spin_moment_within_a_sphere_μB": 2.47}, "ground_state": {"method": "r²SCAN", "program": "dft", "energy_above_hull_meV_per_atom": 185, "magnetic_order": "antiferromagnetic"}, "notes_on_the_results": {"notes": ["In the calculated order, spins are opposed in half of the Cr–Fe pairs at 2.49 Å and in all of the Cr–Cr pairs at 2.89 Å. The real crystal's pattern can be another.", "It isn't an altermagnet, since a translation takes one spin's atoms to the other's, which makes the two spins' bands the same at every k-point. None of the orders that were searched is one.", "The remaining notes are on the crystal's structure and ground state.", "In its magnetic order, a distortion strains the crystal by up to 0.3%, which is averaged out in the structure that is given."]}}